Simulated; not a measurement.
{"formula": "K3YV2O8", "space_group": "P-3m1", "property": "large polarons", "method": {"name": "r²SCAN, by Fröhlich's model and Feynman's solution of it, from the band masses, the Born charges and the vibrations at Γ", "program": "dft", "known_error": "In our tests on six simple semiconductors and halides, the electrons' coupling lay within 20% of the value that follows from measurements in five (listed by Devreese, arXiv:cond-mat/0004497) and was half of it in CuCl (whose measured phonon we took from memory), and holes, edges of d or f bands and compounds of Pb, Bi or Po weren't tested."}, "notes": ["Masses are in electron masses, at the polar phonons' energy from each band edge, and α is the Fröhlich coupling. The model leaves out short-range forces, which can trap a carrier whatever its α.", "The remaining notes are on the crystal's structure and ground state.", "A real form can lie above another if it is made at high pressure or temperature. DFT can also misrank two forms, as r²SCAN puts rutile above anatase, and hcp Co above bcc.", "In a chromate or an alkali metal's vanadate, the gap in r²SCAN can be too wide, as four were by 15 to 23% in our tests."], "caution": "Some of these results are doubtful; see the notes after them.", "values": {"electron_frohlich_coupling": null, "electron_polaron_binding_meV": null, "electron_polaron_mass_m_e": null, "hole_frohlich_coupling": null, "hole_polaron_binding_meV": null, "hole_polaron_mass_m_e": null, "mean_longitudinal_polar_phonon_meV": null}, "structure": {"cell": {"a": 5.919, "c": 7.523}, "sites": [["K", "1a", 0, 0, 0], ["K", "2d", "1/3", "2/3", 0.3178], ["Y", "1b", 0, 0, 0.5], ["V", "2d", "1/3", "2/3", 0.7608], ["O", "2d", "1/3", "2/3", 0.9794], ["O", "6i", 0.1751, 0.8249, 0.679]], "relaxed_in": "r²SCAN", "starting_structure": "a measured one from the Crystallography Open Database"}, "ground_state": {"method": "r²SCAN", "program": "dft", "energy_above_hull_meV_per_atom": 6, "magnetic_order": "none"}, "notes_on_the_results": {"notes": ["A polar vibration is so soft that the coupling depends on small errors in the forces. The lowest polar one lies at 27 cm⁻¹, and its kinetic energy is 72% K and 24% O. Adding (2.5 meV)² to the square of each vibration's energy changes the coupling by more than our limit of 8%.", "ε∞ is 3.15 and ε₀ is too large to be sure of, and 1/ε∞ − 1/ε₀, as a mean over directions, is 0.252. The longitudinal polar modes that screen most lie between 5 and 120 meV. One mean stands for them only roughly. Of all this, only ε∞ counts as a value.", "Electrons, at Γ: the conductivity mass is 1.6, and α uses ⟨√m⟩² = 1.6, over 2 bands. Summed over the polar modes, α is 7.32, and with a mean phonon of 34 meV the length √(ħ/2mω) is 8.3 Å. The polaron is bound by 297 meV, and its mass is 42. The bands' mixing, which is left out, would make the polaron heavier. The polaron's binding and mass are unsure, since so strongly coupled a carrier may well trap itself and hop, which a large polaron's model doesn't describe. None of these numbers for the electrons counts as a value, since they rest on that soft vibration.", "Holes, at M: the conductivity mass is 2.9, and α uses ⟨√m⟩² = 3.4. Summed over the polar modes, α is 10.76, and with a mean phonon of 34 meV the length √(ħ/2mω) is 5.7 Å. The polaron is bound by 519 meV, and its mass is 1300. With the band's anisotropy, the coupling is taken to add to the polaron's mass as α = 13.29 would in a round band. By direction and band, the masses run from about 1.8 to 14 or more, so one mass stands for them only roughly. The polaron's binding and mass are unsure, since so strongly coupled a carrier may well trap itself and hop, which a large polaron's model doesn't describe. None of these numbers for the holes counts as a value, since they rest on that soft vibration.", "The remaining notes are on the crystal's structure and ground state.", "The crystal lies 6 meV per atom above another structure of this formula, one built by analogy with a form of K₃NdV₂O₈, in space group P2_1/m."]}, "run_times": {"this_property": ["r²SCAN DFPT Γ-point phonons, permittivity and Born charges with their ground state (14 atoms, 48 k-points, further k-points of its own for the field's response): 22 s on 16 vCPUs (AMD EPYC).", "r²SCAN single point with band energies (14 atoms, 48 k-points, bands at 56 k-points): 24 s on 4 vCPUs (Intel Xeon).", "r²SCAN single point with band energies (14 atoms, 48 k-points, bands at 98 k-points): 6 s on 16 vCPUs (AMD EPYC).", "Together these used 9.1 vCPU-minutes."]}}